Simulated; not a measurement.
{"formula": "Zr2Zn2Ga", "space_group": "P4/mbm", "property": "optical response and colour of a metal", "method": {"name": "r²SCAN", "program": "dft", "known_error": "In our tests on 21 metals, its reflectance near 633 nm missed the measured one by 4 percentage points in the median, but by 19 to 28 in copper, TiN and AuAl₂, and in an earlier test by 38 in VN."}, "notes": ["The spectrum is that of independent particles, without local fields or spin–orbit coupling. The free electrons' damping isn't calculated, but taken as 0.1 eV. The transitions between bands are smeared by 0.1 eV, and their lifetimes, which would smooth peaks and dips, are left out.", "A reflectance is a flat surface's at normal incidence, and the colour is that of its mirror reflection in daylight. They and ε are means over polarisations. The film is free-standing and has that mean ε, and the sunlight is AM1.5G. The sphere is far smaller than the wavelength, and a value for a range is a mean over photon energy.", "The lowest plasmon is taken as the first energy at which ε₁ rises through zero with an ε₂ under 2, or under 5 if that zero is sharp. The strongest peak of energy loss can lie far higher. Over 8 eV ε₁ often grazes zero, so the plasmon can be many eV wide, and another zero could have counted. Its energy hasn't been tested against measurement."], "structure": {"cell": {"a": 6.539, "c": 4.18}, "sites": [["Zr", "4g", 0.1691, 0.6691, 0], ["Zn", "4h", 0.3688, 0.8688, 0.5], ["Ga", "2b", 0, 0, 0.5]], "relaxed_in": "r²SCAN", "starting_structure": "a calculated one from the Alexandria database"}, "values": {"unscreened_plasma_energy_of_free_electrons_eV": 3.26, "least_unscreened_plasma_energy_over_polarisations_eV": 2.85, "polarisation_of_plasmon_and_onset": "along c", "lowest_plasmon_eV": 15.15, "interband_onset_eV": null, "reflectance_percent": {"450 nm": 50, "550 nm": 54, "633 nm": 53, "650 nm": 54}, "permittivity_at_633_nm": {"ε1": 3.8, "ε2": 24}, "interband_ε2": {"0.5 eV": 34, "0.75 eV": 22, "1 eV": 25, "1.25 eV": 29, "1.5 eV": 28, "2 eV": 23, "3 eV": 13, "5 eV": 12}, "colour_CIELAB": {"L*": 78, "a*": -3, "b*": 3, "C*": 4}, "sunlight_absorbed_by_an_opaque_piece_percent": 46, "daylight_through_a_10_nm_film_percent": 20, "width_of_hyperbolic_range_eV": 0.0, "absorption_of_a_small_sphere_in_water_um2_per_um3": {"400 to 700 nm": 14, "700 to 1350 nm": 4.3}, "mean_interband_ε2_from_800_to_2500_nm": 26}, "ground_state": {"method": "r²SCAN", "program": "dft", "energy_above_hull_meV_per_atom": 101, "magnetic_order": "none"}, "notes_on_the_results": {"notes": ["The free electrons' plasma energy is 3.26 eV (2.9 across c and 4.0 along c). The plasmon is given for light polarised along c, where the crystal conducts best. That polarisation's ε₁ first rises through zero at 0.88 eV, but with an ε₂ of 22 that is too damped to count as a plasmon. The lowest zero that is sharp, or has little loss, is the plasmon at 15.15 eV.", "Up to 8 eV, the mean ε₂ of the transitions between bands has local peaks of 29 at 1.4 eV, 14 at 4.8 eV and 9.0 at 6.9 eV. For light polarised along c, the ε₂ of the transitions between bands is already over 1 at 0.3 eV, the lowest energy that is looked at, so no onset is given. A clear window, in which it stays under 1 just above the plasmon, is looked for only where the plasmon lies under 5 eV.", "At 633 nm, by axis, ε is 4.5 + 28i across c and 2.3 + 14i along c. Depending on the polarisation, it reflects 57% across c and 46% along c, a contrast of 11 points.", "The absorption of a small sphere of it in water has no strong, clear peak between 0.5 and 5 eV, but rises to 46 μm² per μm³ by 5 eV. The sphere's plasmon needs ε₁ near −3.5 and a small ε₂.", "From 3.22 eV to 4.22 eV, ε₁ is negative for one polarisation and positive for another, and that is the widest of several such stretches. But to count as hyperbolic it has to be larger in size than ε₂ in both, and no such range is 0.05 eV wide. Within that stretch it comes nearest at 3.92 eV, where ε is −1.7 + 11i across c and 1.9 + 11i along c."]}, "run_times": {"this_property": ["r²SCAN single point with independent-particle optics (10 atoms, 350 k-points, 175-point k-mesh for the optics, 137 bands, k·p interpolation between the k-points): 97 s on 4 vCPUs (Intel Xeon)."]}}